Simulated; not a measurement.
{"formula": "NaPbMnBr5", "space_group": "C2/c", "property": "refractive index and optical absorption", "method": {"name": "r²SCAN+U+rVV10 by independent particles, moved to HSE06's gap, without excitons, local fields, phonons or spin–orbit coupling", "program": "dft", "known_error": "We have no test on magnets, and in our tests on 54 other crystals with direct gaps over 1.2 eV, it missed the refractive index measured below the gap by 3% on average."}, "notes": ["In a magnet one shift for all transitions is crude, and those within an ion's own shell, which colour many such crystals, are missing.", "Spin–orbit coupling, which is left out, narrows the band gap by an estimated 0.71 eV, and may move the onsets by as much.", "The onsets share the error of HSE06's gap. In our tests on 44 magnetic insulators of 3d metals, HSE06 missed the measured gap, mostly an edge of absorption, by 0.7 eV on average, and was usually too wide.", "Coordinates of k are in the reciprocal axes of the conventional cell.", "The remaining notes are on the crystal's structure and ground state.", "In our tests on five chlorides and bromides, the gap in r²SCAN with a U was up to 1.5 eV too narrow.", "With spin–orbit coupling a gap in r²SCAN+U+rVV10 is usually too narrow, so it needn't be nearer the real one than the gap without.", "r²SCAN+U+rVV10 can choose the wrong magnetic order, or give one to a crystal that really has none."], "values": {"refractive_index_at_long_wavelengths": 1.92, "electronic_permittivity": 3.67, "refractive_index_at_589_nm": 1.98, "refractive_index_at_589_nm_by_polarisation": {"at 56° from c": 1.98, "along b": 1.98, "at 31° from a": 2.0}, "birefringence_at_long_wavelengths": 0.02, "birefringence_at_589_nm": 0.022, "abbe_number": 18, "onset_of_direct_absorption_at_1_per_μm_eV": 4.11, "onset_above_band_gap_eV": 0.01, "onset_of_direct_absorption_at_10_per_μm_eV": 4.41, "direct_absorption_at_589_nm_per_μm": 0, "efficiency_of_an_ideal_solar_cell_0.5_μm_thick_by_direct_absorption_percent": 0.0}, "structure": {"cell": {"a": 9.419, "b": 12.202, "c": 10.341, "beta": 114.31}, "sites": [["Na", "4e", 0, 0.3565, 0.25], ["Pb", "4a", 0, 0, 0], ["Mn", "4e", 0, 0.678, 0.25], ["Br", "4e", 0, 0.1171, 0.25], ["Br", "8f", 0.1562, 0.2047, 0.6581], ["Br", "8f", 0.1617, 0.4504, 0.9468]], "relaxed_in": "r²SCAN+U+rVV10 (U = 1.7 eV on Mn)", "starting_structure": "a calculated one from the Alexandria database"}, "ground_state": {"method": "r²SCAN+U+rVV10", "program": "dft", "energy_above_hull_meV_per_atom": 93, "magnetic_order": "antiferromagnetic"}, "notes_on_the_results": {"notes": ["Every transition is moved up by 0.47 eV, which makes the least direct gap 4.11 eV, as in HSE06. That is also its band gap, to within 0.02 eV.", "The transition across r²SCAN+U+rVV10's least direct gap, at the zone-boundary point k = (0, 1, 0), is allowed: its Kane energy 2|p|²/m is 1.36 eV, as a mean over polarisations.", "The polarisations' onsets lie close together: their spread, from where one reaches 1 per μm to where all do, is 0.04 eV.", "Up to 11 eV, the mean ε₂, smoothed by 0.1 eV, has peaks of 5.1 at 5.6 eV and 3.5 at 10.1 eV."]}, "run_times": {"this_property": ["HSE06 single point with band energies (16 atoms, 12 k-points, bands at 6 k-points, spin-polarised): 32 s on 16 vCPUs (AMD EPYC).", "PBEsol+U single point (16 atoms, 9 k-points, spin-polarised): 15 s on 4 vCPUs (Intel Xeon).", "HSE06 single point (16 atoms, 12 k-points, spin-polarised): 73 s on 16 vCPUs (Intel Xeon).", "r²SCAN+U+rVV10 single point with independent-particle optics (16 atoms, 84 k-points, 176 bands, k·p interpolation between the k-points, spin-polarised): 66 s on 16 vCPUs (AMD EPYC).", "r²SCAN+U+rVV10 single point with independent-particle optics (16 atoms, 84 k-points, 1 k-point for the optics, 54 empty bands, spin-polarised): 2.3 min on 16 vCPUs (Intel Xeon).", "Together these used 83 vCPU-minutes."]}}